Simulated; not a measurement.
{"formula": "CaMnGe2O6", "space_group": "C2/c", "property": "altermagnetism and spin splitting", "method": {"name": "r²SCAN+U (U = 1.7 eV on Mn)", "program": "dft", "known_error": "Its classing of a given order agreed with a second analysis for all 137 antiferromagnets in our tests, so it is as sure as the calculated order and structure."}, "notes": ["The remaining notes are on the crystal's structure and ground state.", "In our tests on oxides of divalent Mn or Ni, the gap in r²SCAN with a U was mostly too narrow, by up to 1.8 eV.", "r²SCAN+U can choose the wrong magnetic order, or give one to a crystal that really has none."], "structure": {"cell": {"a": 10.294, "b": 9.107, "c": 5.465, "beta": 104.16}, "sites": [["Ca", "4e", 0, 0.1938, 0.25], ["Mn", "4e", 0, 0.5909, 0.25], ["Ge", "8f", 0.2139, 0.098, 0.7667], ["O", "8f", 0.1133, 0.4033, 0.1426], ["O", "8f", 0.1338, 0.2569, 0.6477], ["O", "8f", 0.1432, 0.0324, 0.0171]], "relaxed_in": "r²SCAN+U (U = 1.7 eV on Mn)", "starting_structure": "a calculated one from the Materials Project"}, "values": {"is_altermagnet": false, "largest_spin_moment_within_a_sphere_μB": 4.21}, "measured": ["Measured: ordered moment 4.17 μB (for Mn, 2 K, neutron powder diffraction).", "Measured: ordered moment 4.44 μB (for Mn, 1.4 K, neutron powder diffraction).", "Measured: ordered moment 4.1 μB (for Mn, 1.4 K)."], "ground_state": {"method": "r²SCAN+U", "program": "dft", "energy_above_hull_meV_per_atom": 0, "magnetic_order": "antiferromagnetic"}, "notes_on_the_results": {"notes": ["In the calculated order, spins are opposed in all of the Mn–Mn pairs at 3.19 Å. The real crystal's pattern can be another.", "It isn't an altermagnet, since an inversion takes one spin's atoms to the other's, which makes the two spins' bands the same at every k-point. None of the orders that were searched is one.", "The remaining notes are on the crystal's structure and ground state.", "The crystal's relaxation began in space group P2_1/c with 40 atoms in the primitive cell, and ended within 0.03 Å of the higher symmetry of space group C2/c."]}}